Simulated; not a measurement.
{"formula": "TlEuMo2O8", "space_group": "P4/nnc", "property": "effective masses", "method": {"name": "r²SCAN without spin–orbit coupling or phonons, as the bare bands' conductivity masses, averaged over each edge's carriers at 300 K", "program": "The DFT code and BoltzTraP2 26.3.1"}, "notes": ["A carrier's mass is the harmonic mean over directions.", "The distance to the next band is the least at one k-point, among the states within 0.1 eV of the edge.", "A density-of-states mass is that of one band with both spins which would hold as many carriers.", "Spin–orbit coupling on its heavy atoms can change the masses markedly.", "The moments are held in their order, which a real crystal may have lost at 300 K. Another order, even of nearly the same energy, can halve or double a heavy mass.", "Coordinates of k are in the reciprocal axes of the conventional cell.", "The remaining notes are on the crystal's structure and ground state.", "r²SCAN puts Eu's filled 4f levels too high, which narrows the gap of a compound of divalent Eu or closes it, and its volume can be 5% too small. It also binds trivalent Eu too weakly, by about 0.6 eV for each Eu atom beyond its usual error, in our test against measurement.", "Beside the open 4f shell of trivalent Ce, Eu or Yb, the gap in r²SCAN usually opens at the 4f levels, and was 4 to 8 times too narrow in our tests on five oxides.", "r²SCAN can choose the wrong magnetic order, or give one to a crystal that really has none."], "caution": "Some of these results are doubtful; see the notes after them.", "values": {"electron_mass_mₑ": 5.4, "electron_masses_by_direction_mₑ": {"in the ab plane": 6.0, "along c": 4.4}, "electron_density_of_states_mass_mₑ": 2.9, "effective_density_of_conduction_states_at_300_K_per_cm3": 1.3e+20, "conduction_bottom_at": "Γ", "distance_to_the_next_conduction_band_of_its_spin_eV": 0.03, "distance_to_the_conduction_bottom_of_the_other_spin_eV": 3.27, "hole_mass_mₑ": 3.5, "hole_masses_by_direction_mₑ": {"in the ab plane": 3.9, "along c": 3.0}, "hole_density_of_states_mass_mₑ": 4.2, "effective_density_of_valence_states_at_300_K_per_cm3": 2.1e+20, "valence_top_at": "near k = (0.5, 0.26, 0.5)", "distance_to_the_next_valence_band_of_its_spin_eV": 0.0, "distance_to_the_valence_top_of_the_other_spin_eV": 0.11}, "structure": {"origin_choice": 2, "cell": {"a": 6.261, "c": 9.482}, "sites": [["Tl", "2a", 0.25, 0.25, 0.25], ["Eu", "2b", 0.25, 0.25, 0.75], ["Mo", "4d", 0.25, 0.75, 0], ["O", "16k", 0.0537, 0.637, 0.1116]], "relaxed_in": "r²SCAN", "starting_structure": "a calculated one from the Materials Project"}, "ground_state": {"method": "r²SCAN", "program": "dft", "energy_above_hull_meV_per_atom": 0, "magnetic_order": "ferromagnetic", "kind_of_order_is_decided_in_this_method": false}, "notes_on_the_results": {"notes": ["HSE06 puts the valence top at A, so the holes' masses may differ from these.", "The gap of these bands, 0.47 eV, is well under HSE06's, 2.75, so their edges may be other states than the real ones, or have other shapes.", "The remaining notes are on the crystal's structure and ground state.", "Its Eu has a moment of about 6 μB, which marks it as trivalent, or nearly so. The real trivalent ion has no moment in its ground state, since its orbital moment, which is left out here, cancels its spin. r²SCAN also puts its one empty majority-spin 4f level at or just above the Fermi level, which closes any real gap or makes it far too narrow.", "The magnetic order is undecided, since the lowest states are too close to rank with confidence.", "The gap depends on the order: in r²SCAN and on the same k-points, another state, with opposed spins and no net moment, has a gap that is 0.16 eV wider."], "on_the_method": {"known_error": "We have no test on magnets or on bands as narrow as its electrons' and holes', whose masses depend strongly on the functional, and whose real carriers often hop as small polarons."}}, "run_times": {"this_property": ["r²SCAN single point with band energies, 6 runs (24 atoms, 108 k-points, spin-polarised): from 18 s (bands at 1 k-point) to 70 s (bands at 320 k-points) on 16 vCPUs (AMD EPYC), summing to 4.0 min.", "BoltzTraP2, band interpolation and Boltzmann transport (24 atoms, 16 bands, 235 irreducible k-points): 9 s on 4 vCPUs (AMD EPYC).", "Together these used 64 vCPU-minutes."]}}